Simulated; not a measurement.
{"formula": "Mn6Ga2CN", "space_group": "Fm-3m", "property": "magnetic ground state among collinear orders", "method": {"name": "r²SCAN", "program": "dft", "known_error": "On metals of V to Ni other than oxides and halides in our tests, it told rightly whether a magnet has a net moment or is an antiferromagnet in 82 of 96, made strong magnets' net moments 14% too large on average, and gave moments to 13 of 22 that have no magnetic order. Its competing phases and elements may have used any of our builds. Put on one zero, their energies agreed within 0.13 meV per atom in nine of ten, but about one magnetic run in fifty ended in another state."}, "notes": ["The moments are spins alone, and a site's is that within a sphere whose radius is about 0.4 of its atom's shortest bond.", "Plain r²SCAN's moments in the antiferromagnetic metals that we tested were about right where the measured ones are large, but 1 to 2 μB too high where those are about 2 μB or less. Plain r²SCAN also gives moments, small or large, to many metals that have no magnetic order."], "caution": "Some of these results are doubtful; see the notes after them.", "values": {"magnetic_order": "antiferromagnetic", "kind_of_order_is_decided_in_this_method": true, "net_moment_μB_per_formula_unit": 0.0, "site_moments_μB": {"Mn": [2.95, -2.95], "C": [0.24, -0.24]}, "list_of_orders": [{"order": "the ground state's order (spins opposed in none of the Mn–Mn pairs at 2.80 Å, 2/3 at 2.82 Å and none of the bridged Mn–Mn pairs at 3.99 Å)", "energy_meV_per_magnetic_atom": -96}, {"order": "spins opposed in none of the Mn–Mn pairs at 2.80 Å, half at 2.82 Å and all of the bridged Mn–Mn pairs at 3.99 Å", "energy_meV_per_magnetic_atom": -80}, {"order": "spins opposed in half of the Mn–Mn pairs at 2.80 Å, half at 2.82 Å and all of the bridged Mn–Mn pairs at 3.99 Å", "energy_meV_per_magnetic_atom": -41}, {"order": "parallel spins", "energy_meV_per_magnetic_atom": 0}]}, "structure": {"cell": {"a": 7.911}, "sites": [["Mn", "24e", 0.2487, 0, 0], ["Ga", "8c", 0.25, 0.25, 0.25], ["C", "4a", 0, 0, 0], ["N", "4b", 0.5, 0.5, 0.5]], "relaxed_in": "r²SCAN", "starting_structure": "a calculated one from the Alexandria database"}, "ground_state": {"method": "r²SCAN", "program": "dft", "energy_above_hull_meV_per_atom": 0}, "notes_on_the_results": {"notes": ["By their coarse meshes of k-points, the list's energies can be several meV off.", "Spins are parallel out to 2.78 Å, and opposed in 2/3 of the Mn–Mn pairs at 2.81 Å and in none at 3.93 Å. The pairs that N bridges at over 140° are Mn–N–Mn at 3.98 Å (180°), all parallel.", "This is the lowest state found from 12 collinear starts. The list's distances and energies, per Mn, are from rougher runs with fewer k-points, on the structure relaxed from parallel spins. With the two compared states relaxed and with the full k-points, this state lies 100 meV per Mn below parallel spins. The list leaves out further states, from −30 up.", "In its magnetic order, a distortion strains the crystal by up to 0.8%, which is averaged out in the structure that is given."]}}